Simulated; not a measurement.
{"formula": "Na4SmDy3S8", "space_group": "R-3m", "property": "band gap", "method": {"name": "HSE06, without phonons or spin–orbit coupling", "program": "our DFT code", "known_error": "In our tests on six semiconductors with 4f electrons in the core, HSE06's gap was narrower than the measured one, mostly an edge of absorption, by 0.35 eV on average and by up to 0.6."}, "notes": ["Whether the gap is direct is left open, since the calculated cell is nearly 4 copies of a smaller one, whose bands it folds together.", "Real 4f levels can lie within the gap, and absorb light below it.", "The remaining notes are on the crystal's structure and ground state.", "Sm and Dy are calculated as trivalent, with their 4f electrons held in the core, so those moments and levels are left out. Their PAW files are pslibrary's, regenerated with an added f projector that was set by agreement with VASP.", "Sm's empty 4f level may really lie below the conduction band, and narrow the gap."], "structure": {"cell": {"a": 7.987, "c": 19.86}, "sites": [["Na", "3a", 0, 0, 0], ["Na", "9e", 0.5, 0, 0], ["Sm", "3b", 0, 0, 0.5], ["Dy", "9d", 0.5, 0, 0.5], ["S", "6c", 0, 0, 0.2425], ["S", "18h", 0.1642, 0.8358, 0.09]], "relaxed_in": "r²SCAN", "starting_structure": "a calculated one from the Alexandria database"}, "values": {"band_gap_eV": 3.16, "gap_type": null, "least_direct_gap_eV": null}, "ground_state": {"method": "r²SCAN", "program": "our DFT code", "energy_above_hull_meV_per_atom": 2, "band_gap_eV": 2.62, "magnetic_order_without_4f_moments": "none"}, "run_times": {"this_property": ["Our DFT code, HSE06 single point with band energies (16 atoms, 3×3×3 k-mesh, bands at 3 k-points): 98 s on 16 vCPUs (Intel Xeon)."]}}